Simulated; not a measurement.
{"formula": "ScVO4", "space_group": "Cmcm", "property": "phonon spectrum", "method": {"name": "harmonic phonons by finite displacements in r²SCAN", "program": "The DFT code for the forces and phonopy 4.13 for the interpolation, with our own scripts for the force constants and sums", "known_error": "In our tests of r²SCAN on insulators without moments, the highest optical frequency at Γ, without any longitudinal shift, was typically 1.3% from the measured one (91 crystals) and the entropy at 298 K 1.2% (62), with nine in ten within about 6 and 4%, but one soft polar mode was 30% too low."}, "notes": ["The force constants are from frozen waves at 6 distinct wavevectors, on a superlattice that is at least 10 Å across.", "The LO–TO splitting is from Born charges and ε∞ found by perturbation theory with r²SCAN.", "The optical frequencies at Γ are without the shift of the longitudinal modes.", "The sums over the modes are given whether or not the crystal survives to each temperature, and leave out anharmonicity and thermal expansion.", "An instability between the calculated wavevectors could be missed, as could a weak one to a uniform strain.", "The Debye temperature is that of a Debye spectrum with the same mean frequency, and can lie far from the usual one, which rests on the sound waves.", "The dispersion's lines are in the reciprocal axes of the conventional cell, and run from Γ up to the wave that doubles the primitive cell. A point with * is interpolated, which is least sure for the lowest branches, and can make a real mode imaginary. At ζ = 0 the longitudinal modes have their shift for that direction.", "Wavevectors q are in the reciprocal axes of the conventional cell. After ≡ comes the shortest equivalent one.", "The remaining notes are on the crystal's structure and ground state.", "In our tests on thirteen oxides of pentavalent V, the gap in r²SCAN was from 13% narrower than the measured one to 30% wider, and more often wider."], "structure": {"cell": {"a": 5.682, "b": 8.43, "c": 6.518}, "sites": [["Sc", "4a", 0, 0, 0], ["V", "4c", 0, 0.3599, 0.25], ["O", "8f", 0, 0.2449, 0.0433], ["O", "8g", 0.24, 0.9752, 0.25]], "relaxed_in": "r²SCAN", "starting_structure": "a calculated one from the Open Quantum Materials Database"}, "values": {"has_imaginary_modes": false, "highest_frequency_cm-1": 1016, "optical_frequencies_at_gamma_cm-1": [142, 144, 159, 161, 178, 191, 210, 215, 234, 273, 283, 302, 335, 346, 362, 371, 372, 386, 391, 395, 398, 400, 411, 413, 460, 673, 686, 744, 772, 850, 934, 935, 939], "highest_longitudinal_frequency_at_gamma_cm-1": 1016, "frequencies_at_zone_boundary_cm-1": {"q = (1, 0, 0) ≡ (0, 1, 0)": [78, 83, 126, 150, 153, 165, 168, 180, 195, 217, 218, 243, 249, 259, 294, 300, 321, 326, 345, 368, 371, 388, 390, 399, 417, 430, 453, 529, 684, 701, 805, 836, 884, 899, 924, 1000], "q = (1/2, 1/2, 0)": [78, 96, 106, 135, 136, 176, 181, 199, 220, 225, 242, 243, 257, 271, 305, 320, 325, 332, 343, 349, 356, 376, 376, 410, 419, 431, 469, 485, 730, 731, 742, 847, 873, 913, 937, 970], "q = (1, 0, 1/2) ≡ (0, 1, 1/2)": [91, 91, 130, 130, 167, 167, 201, 201, 218, 218, 230, 230, 261, 261, 273, 273, 329, 329, 339, 339, 386, 386, 409, 409, 414, 414, 480, 480, 692, 692, 818, 818, 896, 896, 962, 962], "q = (0, 0, 1/2)": [100, 100, 106, 106, 123, 123, 160, 160, 235, 235, 259, 259, 271, 271, 284, 284, 365, 365, 365, 365, 396, 396, 397, 397, 408, 408, 478, 478, 680, 680, 756, 756, 932, 932, 959, 959], "q = (1/2, 1/2, 1/2)": [107, 107, 123, 123, 181, 181, 192, 192, 224, 224, 236, 236, 261, 261, 313, 313, 328, 328, 340, 340, 372, 372, 408, 408, 417, 417, 456, 456, 725, 725, 790, 790, 898, 898, 957, 957]}, "dispersion_cm-1": {"(ζ, 0, 0)": {"ζ = 0": [0, 0, 0, 142, 144, 161, 168, 178, 191, 210, 215, 234, 273, 283, 335, 335, 362, 371, 372, 386, 391, 395, 398, 400, 411, 413, 418, 460, 686, 744, 772, 850, 886, 934, 935, 939], "ζ = 1/2*": [107, 108, 115, 135, 155, 168, 179, 182, 206, 232, 239, 247, 260, 282, 303, 304, 327, 332, 345, 349, 368, 370, 377, 409, 427, 430, 450, 490, 711, 737, 760, 866, 873, 915, 918, 966], "ζ = 1": [78, 83, 126, 150, 153, 165, 168, 180, 195, 217, 218, 243, 249, 259, 294, 300, 321, 326, 345, 368, 371, 388, 390, 399, 417, 430, 453, 529, 684, 701, 805, 836, 884, 899, 924, 1000]}, "(0, ζ, 0)": {"ζ = 0": [0, 0, 0, 142, 144, 159, 161, 178, 191, 210, 215, 234, 273, 302, 335, 339, 346, 364, 371, 372, 386, 391, 395, 399, 400, 411, 460, 500, 673, 686, 772, 815, 850, 935, 939, 1016], "ζ = 1/2*": [61, 69, 88, 130, 159, 160, 164, 173, 195, 202, 219, 230, 260, 297, 300, 311, 342, 347, 353, 374, 377, 386, 396, 403, 410, 414, 478, 497, 678, 696, 792, 825, 865, 922, 926, 1012], "ζ = 1": [78, 83, 126, 150, 153, 165, 168, 180, 195, 217, 218, 243, 249, 259, 294, 300, 321, 326, 345, 368, 371, 388, 390, 399, 417, 430, 453, 529, 684, 701, 805, 836, 884, 899, 924, 1000]}, "(0, 0, ζ)": {"ζ = 0": [0, 0, 0, 144, 151, 159, 161, 178, 206, 210, 215, 234, 273, 283, 302, 346, 362, 371, 372, 378, 386, 391, 398, 400, 411, 413, 460, 476, 673, 686, 744, 772, 934, 935, 939, 970], "ζ = 1/4*": [52, 54, 79, 138, 140, 149, 159, 167, 214, 216, 235, 256, 259, 277, 301, 331, 352, 365, 377, 378, 387, 393, 394, 399, 410, 410, 470, 478, 675, 684, 747, 767, 931, 934, 947, 967], "ζ = 1/2": [100, 100, 106, 106, 123, 123, 160, 160, 235, 235, 259, 259, 271, 271, 284, 284, 365, 365, 365, 365, 396, 396, 397, 397, 408, 408, 478, 478, 680, 680, 756, 756, 932, 932, 959, 959]}}, "density_of_states": {"bin_width_cm-1": 100, "percent_of_modes": [3, 19, 18, 23, 14, 0, 2, 7, 5, 8, 0]}, "mean_frequency_cm-1": 405, "mean_frequency_by_element_cm-1": {"Sc": 252, "V": 420, "O": 440}, "debye_temperature_of_the_mean_frequency_K": 778, "widest_gap_cm-1": 144, "branch_groups": [{"branches": 28, "range_cm-1": [0, 529], "kinetic_energy_percent": {"O": 64, "Sc": 21, "V": 15}}, {"branches": 8, "range_cm-1": [673, 1016], "kinetic_energy_percent": {"O": 75, "V": 24}}], "zero_point_energy_meV_per_atom": 75.4, "vibrational_free_energy_meV_per_atom": {"50 K": 75, "100 K": 74, "200 K": 66, "298 K": 52, "600 K": -28, "1000 K": -187}, "vibrational_entropy_J_per_K_mol_atoms": {"50 K": 0.8, "100 K": 3.8, "200 K": 11.2, "298 K": 17.6, "600 K": 32.0, "1000 K": 44.0}, "isochoric_heat_capacity_J_per_K_mol_atoms": {"50 K": 2.1, "100 K": 7.0, "200 K": 14.3, "298 K": 18.1, "600 K": 22.6, "1000 K": 24.0}, "isochoric_specific_heat_at_298_K_J_per_g_K": 0.679, "mean_on_site_force_constant_N_per_m": {"Sc": 209, "V": 797, "O": 245}, "rms_displacement_along_one_axis_at_298_K_Å": {"Sc": 0.079, "V": 0.071, "O": 0.092}, "rms_displacement_along_one_axis_at_0_K_Å": {"Sc": 0.044, "V": 0.038, "O": 0.059}, "rms_displacement_by_axis_at_298_K_Å": {"Sc": {"a": 0.083, "b": 0.086, "c": 0.069}, "V": {"a": 0.063, "b": 0.072, "c": 0.076}, "O": {"a": 0.092, "b": 0.094, "c": 0.09}}}, "measured": ["Measured on ScVO4 (I41/a): highest zone-centre phonon 826.1 cm⁻¹ (powder, Raman)."], "ground_state": {"method": "r²SCAN", "program": "dft", "energy_above_hull_meV_per_atom": 13, "magnetic_order": "none"}, "notes_on_the_results": {"notes": ["The zone's boundary is listed only where a wave doubles the cell. The softest mode there has 43% of its kinetic energy on Sc, 30% on O and 27% on V, and moves the atoms mostly along a.", "The remaining notes are on the crystal's structure and ground state.", "The crystal lies 13 meV per atom above another structure of this formula, a measured one (COD 4501809) in space group I4_1/amd."]}, "run_times": {"this_property": ["r²SCAN single point, 15 runs (12 atoms, 128 k-points): 14 to 28 s each on 4 vCPUs (AMD EPYC), summing to 6.5 min.", "r²SCAN single point, 40 runs (24 atoms, 64 k-points): 12 to 34 s each on 16 vCPUs, summing to 12 min.", "r²SCAN DFPT permittivity and Born charges with their ground state (12 atoms, 60 k-points, further k-points of its own for the field's response): 11 s on 16 vCPUs (AMD EPYC).", "phonopy, phonon spectrum and thermal properties from given force constants (12 atoms): 7 s on 4 vCPUs (Intel Xeon).", "phonopy, phonon density of states from given force constants (12 atoms): 4 s on 4 vCPUs (Intel Xeon).", "phonopy, phonon dispersion from given force constants (12 atoms): 3 s on 4 vCPUs (Intel Xeon).", "Together these used 3.6 vCPU-hours."]}}